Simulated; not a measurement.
{"formula": "RbAs", "space_group": "P2_12_12_1", "property": "dielectric response", "method": {"name": "r²SCAN perturbation theory for the field, and r²SCAN+rVV10 finite displacements for the vibrations, at 0 K", "program": "dft", "known_error": "In our tests against measurements, in r²SCAN, electronic permittivities of main-group and closed-shell compounds were typically 4% too high (65 crystals), and static ones under 20 were 4% off (85, mostly measured at room temperature)."}, "notes": ["In our tests on crystals that have gaps under 1.5 eV and no Pb or Bi, the electronic permittivity was up to 40% off.", "The indices and the reflectance, at normal incidence, hold well below the gap and above the vibrations, and the polarisability is by Clausius and Mossotti's relation. A single permittivity is a mean over directions, and the single index and the reflectance follow from the mean electronic permittivity. The principal indices are listed lowest first, and the birefringence is their spread.", "Tensors have x along a and y in the plane of a and b, and a Born tensor is that of the atom at its site's listed position, with a row for each direction of the field. An element's sites are numbered in the structure's order.", "The listed frequencies are harmonic, at Γ and transverse, with each degenerate set given once. Stability away from Γ wasn't calculated.", "The static permittivity is for a cell that keeps its shape, so it leaves out any part from a piezoelectric strain."], "caution": "Some of these results are doubtful; see the notes after them.", "values": {"static_permittivity": 9.81, "electronic_permittivity": 6.43, "ionic_permittivity": 3.38, "refractive_index": 2.53, "principal_refractive_indices": [2.233, 2.242, 3.044], "birefringence": 0.81, "reflectance_below_the_gap": 0.189, "electronic_polarisability_Å3_per_formula_unit": 10.4, "static_permittivity_tensor": [[12.5, 0, 0], [0, 8.98, 0], [0, 0, 7.97]], "electronic_permittivity_tensor": [[9.26, 0, 0], [0, 5.02, 0], [0, 0, 4.99]], "born_charges_e": [{"site": "Rb1", "mean": 1.12, "tensor": [[1.07, -0.01, 0.11], [-0.05, 1.33, -0.16], [-0.08, -0.13, 0.95]]}, {"site": "Rb2", "mean": 1.16, "tensor": [[1.19, 0.08, 0.07], [-0.04, 0.93, -0.2], [-0.09, -0.15, 1.34]]}, {"site": "As1", "mean": -1.11, "tensor": [[-1.06, 0.1, 0.17], [0.3, -1.48, 0.21], [0.72, 0.27, -0.78]]}, {"site": "As2", "mean": -1.17, "tensor": [[-1.21, 0.18, 0.02], [0.57, -0.79, 0.15], [0.21, 0.16, -1.51]]}], "infrared_active_frequencies_cm-1": [26, 41, 44, 56, 59, 61, 66, 66, 69, 76, 79, 80, 83, 87, 88, 94, 94, 98, 100, 102, 113, 124, 134, 135, 138, 139, 140, 189, 198, 202, 203, 209, 209], "permittivity_that_each_adds": [0.05, 0.58, 0.0, 0.0, 0.0, 0.57, 0.01, 0.24, 0.04, 0.02, 0.01, 0.01, 0.01, 0.05, 0.01, 0.28, 0.12, 0.45, 0.07, 0.25, 0.37, 0.0, 0.06, 0.02, 0.0, 0.11, 0.01, 0.0, 0.0, 0.02, 0.01, 0.02, 0.01], "other_optical_frequencies_cm-1": [30, 40, 57, 61, 65, 83, 87, 118, 122, 143, 189, 198], "highest_polar_longitudinal_frequency_cm-1": 211}, "structure": {"cell": {"a": 6.56, "b": 6.88, "c": 11.98}, "sites": [["Rb", "4a", 0.0959, 0.1122, 0.4153], ["Rb", "4a", 0.1723, 0.3378, 0.78], ["As", "4a", 0.0913, 0.5727, 0.5286], ["As", "4a", 0.1738, 0.1811, 0.1086]], "relaxed_in": "r²SCAN+rVV10", "starting_structure": "a measured one from the Crystallography Open Database"}, "ground_state": {"method": "r²SCAN+rVV10", "program": "dft", "energy_above_hull_meV_per_atom": 0, "magnetic_order": "none"}, "notes_on_the_results": {"notes": ["The least direct gap is only 0.92 eV in r²SCAN+rVV10, whose gaps are usually too narrow, so the electronic permittivity and the figures that grow with it may be too large. In our tests r²SCAN's ε∞ was 7% above measurement in GaAs, but 29% in Cu₂O, whose band edge has d states.", "Of the 3.38 that the ions add to the mean permittivity, 0.58 comes from the vibration at 41 cm⁻¹ (kinetic energy 81% Rb and 19% As), 0.57 from that at 61 cm⁻¹ (58% As and 42% Rb) and 0.45 from that at 98 cm⁻¹ (55% Rb and 45% As). The polar vibrations' mean frequency, weighted by what each adds and taken over inverse squares, is 67 cm⁻¹. That leaves out those under 41 cm⁻¹, which together add only 0.05.", "The lowest optical vibration's kinetic energy is 50% As and 50% Rb, and the highest one's 99% As.", "The remaining notes are on the crystal's structure and ground state.", "At its size, the gap in r²SCAN+rVV10 is typically 20 to 40% too narrow, by our tests, and can be under half the real one."]}, "run_times": {"this_property": ["r²SCAN+rVV10 finite-difference Γ-point phonons with their ground state (16 atoms, 48 k-points): 2.4 min on 16 vCPUs (AMD EPYC).", "r²SCAN DFPT permittivity and Born charges with their ground state (16 atoms, 48 k-points, further k-points of its own for the field's response): 3.3 min on 4 vCPUs (Intel Xeon 6975P-C).", "Together these used 51 vCPU-minutes."]}}